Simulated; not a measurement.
{"defect": "a regular Al atom, as a place where a carrier may trap itself", "place": "1.3 Å into the amorphous Al₂O₃ from interface 1, amorphous In₃GaZn₂O₈ under amorphous Al₂O₃", "stack": "amorphous Al₂O₃ on amorphous In₃GaZn₂O₈", "series": ["regular sites of one stack as traps, in a stack of amorphous Al₂O₃ on amorphous In₃GaZn₂O₈"], "model": "The clean cell has 270 atoms and is 11.0 × 11.0 Å in the plane. It repeats 15 Å of amorphous In₃GaZn₂O₈ and 12 Å of amorphous Al₂O₃, with no vacuum. The periodic stack has 15 Å of amorphous In₃GaZn₂O₈ and 12 Å of amorphous Al₂O₃, with two abrupt interfaces and no hydrogen. Both glasses were melted and quenched together, with walls to keep their cations from mixing, on the learned potential NEP89, and then annealed on the learned potential PET-MAD, while a restraint kept the layers from polarising along the normal. This one was chosen from 8 that r²SCAN relaxed, by their energies, gaps, built-in fields and odd coordinations. It was quenched as InGaZnO₄, and In then replaced half of the Ga, evenly in depth and on the sites with more neighbours. r²SCAN aged it by keeping whichever of 882 local disturbances lowered it, and relaxed its atoms and its period at a fixed area. The glass rearranged on that replacement, with atoms moving by up to 2.1 Å, so a site may have other neighbours than in the InGaZnO₄ stack. It is one model of many possible local structures.", "method": "Plane-wave PAW DFT in our DFT code, with waves that fade out about a cutoff of 510 eV and end at 561, the one k-point (¼, ¼, ¼) and 0.01 eV of Gaussian smearing. The meta-GGA r²SCAN and the screened hybrid HSE06 each relaxed all the atoms, at a fixed lattice. The learned potential PET-MAD, which knows no charge, relaxed 40 starts near this site and proposed 8 forms. Rough neutral single points, and then the relaxed states' orbitals, suggested which charges could be stable with the Fermi level between about -0.1 and 3.9 eV on HSE06's scale below. No charge past ±4 was tried, nor past ±2 in a cell that differs from the clean one only by an O atom or an added H. r²SCAN relaxed the likeliest forms, and some that were built by rule, with the charge 0 or −1. In each charge that it held, it also relaxed any new form among the lowest two that another learned potential found from those forms and 32 or more distortions. That search had two rounds, whose starts and forms are counted together, repeats included. The second had more and other distortions, and handed up to twice as many forms to r²SCAN. HSE06 relaxed the lowest of them and further starts, with the charge 0 or −1. Each charge's lowest state was then solved again, in every functional, with a free spin and a search for lower electronic states. A charge counts only if it stays at the defect. Its periodic images are removed by this study's own solution of Komsa and Pasquarello's model, with a Gaussian charge and a fitted dipole between layers of calculated permittivity, lined up at the far atoms. As a check, HSE06 relaxed each state again in a cell of twice the area, without that search. A layer's band edges are calculated apart, in the same functional on a k-mesh, and lined up by the potential at its inner atoms. They are the bulk material's, and lack a thin layer's confinement, though a monolayer's are those of the lone sheet. A crystal's have r²SCAN's shift from spin–orbit coupling, which nothing else has, and a glass's lie in the tails of its bands. No energy has vibrations or temperature.", "known_errors": "Against 10 measured levels of dangling bonds at Si and SiC under SiO₂, HSE06 was 0.58 eV off on average (28% of the gap). That failed our check, as it did no better between like cases than predicting no change. On Si its +1/0 levels were on average 0.31 eV too low (28%), and its 0/−1 levels 0.13 eV too high (12%). On SiC those of a C adatom over a second-layer C, which may not be the measured centre, were 2.01 eV too high (62%). Against 46 measured levels of main-group defects in bulk crystals, placed in the middle of such stacks' channels, HSE06 gave a value for 43, and was 0.13 eV off on average (7% of the gap). That missed our marks, but beat predicting no change between like cases. Against 24 measured levels of transition metals placed likewise, HSE06 was 0.18 eV off on average (13% of the gap). That passed our check. Against 9 measured levels in insulators, which are less surely assigned, HSE06 gave a value for 7, and was 0.54 eV off on average (8% of the insulator's calculated gap), mostly too low. That missed our marks, but beat predicting no change between like cases. Against 36 measured valence offsets at insulators, HSE06 was 0.73 eV off on average (36% of their size), mostly too low. That missed our marks, but beat predicting no change between like cases. HSE06's isotropic hyperfine couplings were a median of 22% from 9 measured ones. That missed our marks, but beat predicting no change between like cases. A 4×4 k-mesh moved r²SCAN's formation energies of seven defects by up to 0.03 eV (about 1%) in a stack on Si that is 12 Å wide, and a Si vacancy's by 0.18 eV (about 5%) in one of 11 Å. The search for forms had one round unless the method says two, and it can miss a lower one, above all in a glass. After one round, a harder search put some charge over 0.1 eV lower in r²SCAN in 18 of 70 random defects, by 0.55 eV on average (19% of those formation energies) and up to 1.3. After two, a third round did so in 8 of 50 others, by 0.47 eV on average (23% of those formation energies) and up to 1.0. A state with fewer than two unpaired electrons had our DFT code's light search for lower electronic states, and its standard one lowered none of 180 such states. In 139 defects, VASP's r²SCAN levels on the same structures differed by 0.02 eV on average (0.8% of the first layer's HSE06 gap).", "notes": ["The clean stack has this site as it stands, so the formation energies are only those of charging or reshaping it.", "None of the other charges that were tried gave HSE06 a deep level in that range. This cell can't show a shallow level.", "The defect may have further levels in its own layer's wider gap, since a charge whose orbital lies in the bands of amorphous In₃GaZn₂O₈ can't be kept on it here.", "In HSE06 the valence band of amorphous Al₂O₃ reaches into the gap of amorphous In₃GaZn₂O₈, to 0.11 eV, so a level or a Fermi level under that lies in that band."], "conventions": "Edges, levels and orbitals count from each functional's own valence edge of amorphous In₃GaZn₂O₈, where that layer comes nearest to the defect. A formation energy has the Fermi level there. Atoms keep their numbers in the clean stack. The near atoms' places count from the defect's centre, with z across the layers. Each is at its periodic image nearest that, so a bond may cross the cell's edge. An IAO charge is an atom's charge in our DFT code's intrinsic atomic orbitals.", "the_site_in_the_clean_stack_in_HSE06": {"atoms": [{"atom": "Al182", "bonds_angstrom": ["O 1.773", "O 1.785", "O 1.800", "O 1.812"], "bond_angles_degrees": [87.7, 95.4, 100.6, 112.6, 113.7, 137.2], "iao_charge": 1.36}]}, "band_edges_eV": {"HSE06": {"amorphous In₃GaZn₂O₈": {"valence": 0.0, "conduction": 2.26}, "amorphous Al₂O₃": {"valence": 0.11, "conduction": 5.55}}, "HISS": {"amorphous In₃GaZn₂O₈": {"valence": 0.0, "conduction": 3.19}, "amorphous Al₂O₃": {"valence": 0.02, "conduction": 6.53}}, "TASK": {"amorphous In₃GaZn₂O₈": {"valence": 0.0, "conduction": 2.07}, "amorphous Al₂O₃": {"valence": -0.01, "conduction": 6.11}}, "r²SCAN": {"amorphous In₃GaZn₂O₈": {"valence": 0.0, "conduction": 1.18}, "amorphous Al₂O₃": {"valence": 0.09, "conduction": 4.46}}}, "lowest held charges as the Fermi level rises through the gap of amorphous In₃GaZn₂O₈": {"HSE06": ["0"], "HISS": ["0"], "TASK": ["0"], "r²SCAN": ["0"]}, "charge_states": [{"charge": "0", "formation_energy_eV": {"HSE06": 0.0, "HISS": 0.0, "r²SCAN": 0.0}, "in_HSE06": {"net_spin_moment_mu_B": 0, "atoms": [{"atom": "Al182", "bonds_angstrom": {"O210": 1.773, "O113": 1.785, "O134": 1.8, "O62": 1.812}, "bond_angles_degrees": [87.7, 95.4, 100.6, 112.6, 113.7, 137.2], "iao_charge": 1.36, "iao_charge_in_the_clean_stack": 1.36}], "largest_move_of_a_host_atom_angstrom": {"within 5 Å": 0.0, "beyond": 0.0}, "included_correction_for_periodic_images_eV": 0.0, "near_atoms_angstrom": {"Al182": [0.0, 0.0, 0.0], "O210": [-0.07, -0.79, 1.58], "O113": [1.23, 1.29, -0.1], "O134": [0.48, -1.48, -0.9], "O62": [-1.69, -0.28, -0.59], "O115": [-0.9, 2.51, 0.66], "Al179": [-1.45, -1.76, -1.66], "Al171": [0.81, -2.37, 1.43], "O84": [-0.29, 1.62, -2.45], "Al146": [0.79, 3.0, 0.34], "O98": [-2.35, 0.45, 2.01], "Al154": [-1.7, -1.5, 2.16], "Al169": [2.77, 1.13, -1.01], "Al149": [1.98, -1.74, -1.8], "Al192": [-3.2, -0.11, 0.44], "O82": [2.68, -1.65, 1.08], "In14": [-1.85, 2.54, -1.36]}}, "change of HSE06's formation energy in a cell of twice the area, eV": 0.0}], "charges_tried_and_not_held": {"HSE06": {"−1": "an electron lay in the stack's own empty states, wholly or in part"}, "r²SCAN": {"−1": "an electron lay in the stack's own empty states, wholly or in part"}}, "run_times": ["r²SCAN relaxation in our DFT code (270 atoms): 64 s on 16 vCPUs (AMD EPYC).", "search of the defect's forms with the learned potential PET-MAD, 2 runs (270 atoms): 192 to 280 s each on 16 vCPUs (AMD EPYC).", "r²SCAN single point with a search for lower states in our DFT code (270 atoms): 129 s on 16 vCPUs (AMD EPYC).", "r²SCAN rough single points on the proposed forms in our DFT code (270 atoms): 151 s on 16 vCPUs (Intel Xeon 6975P-C).", "r²SCAN relaxation in our DFT code, 5 runs (270 atoms): 10 to 19 s each on one H100.", "relaxations with a learned potential, and not DFT, 2 runs (270 atoms): 9 to 14 s each on one shared H100.", "r²SCAN single point with a search for lower states in our DFT code (270 atoms): 14 s on one H100.", "HSE06 relaxation in our DFT code, 2 runs (270 to 540 atoms): 25 to 32 s each on one H200.", "HSE06 single point with a search for lower states in our DFT code (270 atoms): 598 s on 32 vCPUs (AMD EPYC).", "HSE06 relaxation in our DFT code, 3 runs (270 to 540 atoms): 18 to 33 s each on one H100.", "HSE06 single point with a search for lower states in our DFT code (270 atoms): 38 s on one H100.", "HISS single point with a search for lower states in our DFT code (270 atoms): 51 s on one H100.", "HISS single point with a search for lower states in our DFT code (270 atoms): 909 s on 32 vCPUs (Intel Xeon).", "TASK single point with a search for lower states in our DFT code (270 atoms): 13 s on one H100.", "TASK single point with a search for lower states in our DFT code (270 atoms): 136 s on 16 vCPUs (AMD EPYC)."]}